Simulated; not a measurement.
{"formula": "CsPbCl3", "space_group": "Pm-3m", "property": "the gap in a hybrid whose share of exact exchange follows the crystal's screening", "method": {"name": "a dielectric-dependent hybrid, starting from the crystal as relaxed in r²SCAN+rVV10", "program": "dft", "run_in": "DD-r²SCANH with spin–orbit coupling", "in_general": "DD-r²SCANH is r²SCAN with a share 1/ε∞ of exact exchange at every range. Elements beyond Ni bring spin–orbit coupling, except beside some lanthanides. Zero-point motion, narrowing wide gaps by up to 1 eV, is omitted. Allowing for both, over 39 solids (Riemelmoser et al., 2026, Nat. Commun. 17, 8323) its mean error was 0.1 eV for gaps under 4.5 eV and 0.4 above. HSE06 rivals it only below 2 eV. The DFT code gives the permittivity and the levels, and our own scripts find the band edges among them.", "caveats": ["This hybrid has no fitted number, but its authors chose r²SCAN as its base by agreement with measured band gaps, and this crystal may have been among those compared."]}, "notes": ["That share is the inverse of the electronic permittivity, which by perturbation theory in r²SCAN is 3.62."], "values": {"band_gap_by_DD-r²SCANH_in_eV": 2.34, "excess_of_the_least_direct_gap_over_the_band_gap_by_DD-r²SCANH_in_eV": 0, "electronic_permittivity_by_r²SCAN": 3.62}, "structure": {"cell": {"a": 5.627}, "sites": [["Cs", "1a", 0, 0, 0], ["Pb", "1b", 0.5, 0.5, 0.5], ["Cl", "3c", 0, 0.5, 0.5]], "relaxed_in": "r²SCAN+rVV10", "starting_structure": "a calculated one from the Materials Project"}, "notes_on_the_results": {"notes": ["The DFT code calculated the crystal as relaxed in r²SCAN+rVV10, with no atom moved, in the dielectric-dependent hybrid DD-r²SCANH, which here is r²SCAN with 27.6% exact exchange at every range.", "Band gap in DD-r²SCANH, with spin–orbit coupling: 2.34 eV, direct, at R. Without the coupling the band gap is 3.68 eV."]}, "run_times": {"this_calculation": ["r²SCAN DFPT permittivity and Born charges with their ground state (5 atoms, 5×5×5 k-mesh, 8×8×8 k-mesh for the field's response in a reduced basis): 47 s on 4 vCPUs (AMD EPYC).", "r²SCAN-based global hybrid single point (5 atoms, 54 k-points): 7 s on 16 vCPUs (AMD EPYC).", "r²SCAN+SOC single point with band energies (5 atoms, 32 k-points, with a search for the band edges over many further k-points): 9 s on 16 vCPUs (AMD EPYC).", "r²SCAN-based global hybrid+SOC single point (5 atoms, 54 k-points): 39 s on 16 vCPUs (AMD EPYC).", "Together these used 18 vCPU-minutes."]}}